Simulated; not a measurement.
{"title": "AsCl₃(g) → AsCl₂* + Cl*, at two bonded surface atoms (bare Ge and bare Ge) on otherwise H-covered Ge(110)", "sort": "dissociative adsorption", "process": "epitaxy on Ge from the vapour, or its doping, pretreatment or contamination", "equation": "AsCl₃(g) → AsCl₂* + Cl*", "surface": "H-covered Ge(110): unreconstructed. Each dangling bond bears H, except at the reacting site. The site is two bonded surface atoms (Ge and Ge), which are bare. What it costs to uncover a site isn't counted. In the equation, * marks a group on the surface.", "molecules": ["arsenic trichloride"], "series": [{"series": "dissociative adsorption, as the reaction changes (crystal: Ge; face: (110); cover of the other sites: H; at two bonded surface atoms (bare Ge and bare Ge))", "what_changes": "the reaction", "here": "AsCl₃(g) → AsCl₂* + Cl*"}, {"series": "dissociative adsorption, as the crystal changes (reaction: AsCl₃(g) → AsCl₂* + Cl*; face: (110); cover of the other sites: H; site: two bonded surface atoms)", "what_changes": "the crystal", "here": "Ge, at two bonded surface atoms (bare Ge and bare Ge)"}, {"series": "dissociative adsorption, as the face changes (reaction: AsCl₃(g) → AsCl₂* + Cl*; crystal: Ge; cover of the other sites: H)", "what_changes": "the face", "here": "(110), at two bonded surface atoms (bare Ge and bare Ge)"}], "method": {"slab": "The slab has 5 atomic layers, and was built at the bulk's r²SCAN+rVV10 lattice constants. Its lowest layer is held, as is the underside's ending of H. The top's reconstruction and cover were chosen, and weren't tested against others. For this record DFT relaxed all but the 24 held atoms of the slab's 82 (Ge₆₀H₂₂), in a periodic cell of 12.00 by 11.31 Å at 90° (1.36 nm²) that is 27.5 Å high.", "dft": "Plane-wave PAW DFT in our DFT code, with a cutoff of 510 eV (around which the plane waves fade out), a 2×2 mesh of k-points shifted from Γ by 0.5 and 0.5 of a step, Gaussian smearing of 0.02 eV and a dipole correction. Each gas is one molecule in a box, at the same cutoff. Structures were converged on r²SCAN+rVV10's own forces, to 0.03 eV/Å unless a doubt says otherwise, by our optimiser, in which a learned potential only chooses the next point. Each energy is then a single point with a search for lower electronic states, magnetic ones included. The values in HSE06-D3(BJ), rev-vdW-DF2 and RPBE are such single points on r²SCAN+rVV10's structures, and not those methods' own minima or saddles. RPBE has no dispersion term, so can put a state that dispersion binds, as it does a large adsorbed molecule, far too high.", "search": "Paths were searched with the potential PET-MAD (PET-MAD-S 1.6, learned from r²SCAN without spin), with D3(BJ) added. From 2 choices of reacting atoms it relaxed 112 poses with the bonds half made, tried to climb from 19 of them to saddles, and drove the bonds from 10 other starts, and found 6 paths, repeats included. 2 of the lowest paths were then tried in DFT. The record gives one that runs downhill from the gas if there is one, and otherwise the lowest, preferring those without side reactions. Each saddle has a negative curvature in DFT, and was followed down on both sides. A lower path, or another reaction altogether, may exist. Any barrier between the gas and the path's start wasn't searched for in DFT.", "clusters": "A value “on a cluster” is the slab's in HSE06-D3(BJ), plus the named method's less HSE06-D3(BJ)'s on H12AsCl3Ge6, which is cut from each structure around the reacting atoms, with H on its 10 cut bonds. A gas is its own cluster. Those runs are our DFT code's, all-electron and scalar-relativistic, with the functionals in x2c-TZVPPall with added diffuse functions, and with no counterpoise correction. Whatever the cluster leaves out, such as most of a molecule's binding by dispersion, stays the hybrid's. As a test of the cut, the change from r²SCAN+rVV10 to HSE06-D3(BJ) in the reaction energy differs by 0.13 eV between cluster and slab, or 6% of that value.", "zero_point_terms": "They are harmonic, from the vibrations of 12 atoms at and around the reacting bonds, with all the others held. Each is for r²SCAN+rVV10's own states, and needn't suit a method whose value is between others.", "warnings": "The optimiser's points go through the program's interface for dynamics, which can warn of a trajectory's energy whenever the search jumps to an unrelated structure. A real change of electronic state at a given structure shows against its single point, and is then listed as a doubt."}, "known_errors": ["This sort of step missed our check against measurements. Against 3 measured activation energies of hydrides' and HCl's sticking on Si(001) and Ge(001), with zero-point terms added and the lowest of our mechanisms for each, r²SCAN+rVV10 was off by 0.33 eV on average (98% of their mean size), and too low in each. On the same structures the error was 0.26 eV (77%) in HSE06-D3(BJ), 0.21 eV (62%) in rev-vdW-DF2, 0.19 eV (57%) in RPBE. An apparent activation energy of sticking is only a rough measure of the saddle's energy from the gas.", "In 94 random steps of this kind, a second search with two to four times the tries found a path more than 0.1 eV lower, or one with no barrier, in 6, where barriers averaged 1.0 eV. Six slower ones hadn't ended, and neither search can find a mechanism that wasn't among its routes.", "On our structures, mostly of non-metals, VASP's single points repeated 133 of r²SCAN+rVV10's barriers to 0.008 eV on average (1% of their mean size), and 159 reaction energies to 0.012 eV (1%). A finer k-mesh moved such values by under 0.01 eV on average (under 1%), and by 0.17 eV at most.", "Energies are electronic ones, extrapolated to no smearing, with no zero-point, thermal or entropy terms and no spin–orbit coupling. They hold for this slab and coverage, and the slab's size wasn't varied for this case."], "reacting_bonds": {"site_and_mechanism": "AsCl₂ goes to a surface Ge atom and Cl to the other", "bonds_to_form": ["As83–Ge4", "Cl84–Ge8"], "bonds_to_break": ["As83–Cl84"]}, "outcome": "One saddle was found on the path.", "values": [{"quantity": "barrier", "definition": "The energy of the saddle less that of the path's start.", "eV": {"r²SCAN+rVV10": 0.08, "HSE06-D3(BJ)": 0.14, "rev-vdW-DF2": 0.05, "RPBE": 0.09, "ωB97M-V on a cluster": 0.27}, "agreement": "The slab's 3 methods with dispersion span 0.09 eV.", "zero_point_term_to_add_eV": {"r²SCAN+rVV10": -0.01}}, {"quantity": "saddle's energy from the gas", "definition": "The energy of the saddle less that of the reactants apart. It's negative where the saddle lies below the gas's level.", "eV": {"r²SCAN+rVV10": -0.48, "HSE06-D3(BJ)": -0.56, "rev-vdW-DF2": -0.43, "RPBE": 0.31, "ωB97M-V on a cluster": -0.32}, "agreement": "The slab's 3 methods with dispersion agree on the sign, and span 0.13 eV, or 27% of r²SCAN+rVV10's value. RPBE, without dispersion, has the opposite sign to r²SCAN+rVV10.", "zero_point_term_to_add_eV": {"r²SCAN+rVV10": 0.01}}, {"quantity": "reverse barrier", "definition": "The energy of the saddle less that of the path's end.", "eV": {"r²SCAN+rVV10": 1.66, "HSE06-D3(BJ)": 1.81, "rev-vdW-DF2": 1.31, "RPBE": 1.19, "ωB97M-V on a cluster": 1.96}, "agreement": "The slab's 3 methods with dispersion span 0.50 eV, or 30% of r²SCAN+rVV10's value.", "zero_point_term_to_add_eV": {"r²SCAN+rVV10": -0.03}}, {"quantity": "largest rise", "definition": "Each method's own largest rise from one state to a later one, between the reactants and the products, among the states that it calculated. In r²SCAN+rVV10 it's from the path's start to the saddle.", "eV": {"r²SCAN+rVV10": 0.08, "HSE06-D3(BJ)": 0.14, "rev-vdW-DF2": 0.05, "RPBE": 0.31, "ωB97M-V on a cluster": 0.27}, "agreement": "The slab's 3 methods with dispersion span 0.09 eV.", "zero_point_term_to_add_eV": {"r²SCAN+rVV10": -0.01}}, {"quantity": "adsorption energy", "definition": "The energy of the path's start less that of the reactants apart. It's negative where the gas binds, before it reacts. Only places near the reacting sites were searched.", "eV": {"r²SCAN+rVV10": -0.57, "HSE06-D3(BJ)": -0.7, "rev-vdW-DF2": -0.48, "RPBE": 0.22, "ωB97M-V on a cluster": -0.59}, "agreement": "The slab's 3 methods with dispersion agree on the sign, and span 0.22 eV, or 39% of r²SCAN+rVV10's value. RPBE, without dispersion, has the opposite sign to r²SCAN+rVV10.", "zero_point_term_to_add_eV": {"r²SCAN+rVV10": 0.01}}, {"quantity": "reaction energy", "definition": "The energy of the path's end less that of the reactants apart. It's negative where the step releases energy. The product is the minimum in which this path ends, and may not be the lowest.", "eV": {"r²SCAN+rVV10": -2.14, "HSE06-D3(BJ)": -2.37, "rev-vdW-DF2": -1.74, "RPBE": -0.89, "ωB97M-V on a cluster": -2.28}, "agreement": "The slab's 3 methods with dispersion agree on the sign, and span 0.63 eV, or 29% of r²SCAN+rVV10's value. RPBE, without dispersion, has the same sign as r²SCAN+rVV10.", "zero_point_term_to_add_eV": {"r²SCAN+rVV10": 0.03}}, {"quantity": "reaction energy to the lowest product found", "definition": "The same equation's energy, to the lowest product of a separate search over sites and conformers, which a learned potential proposed and DFT relaxed. No path to that product was calculated. This case's series take this value. Its route or site, before it relaxed: AsCl₂ goes to a surface Ge atom and Cl to the other. In it Ge4 is bonded to Ge7, Ge8, Ge16 and As83; Ge8 is bonded to Cl84, Ge5, Ge4 and Ge20; As83 is bonded to Cl85, Cl86 and Ge4; Cl84 is bonded to Ge8.", "eV": {"r²SCAN+rVV10": -2.38, "HSE06-D3(BJ)": -2.62, "rev-vdW-DF2": -1.96, "RPBE": -1.05}, "agreement": "The slab's 3 methods with dispersion agree on the sign, and span 0.66 eV, or 28% of r²SCAN+rVV10's value. RPBE, without dispersion, has the same sign as r²SCAN+rVV10."}], "rate_constants": {"about": "log₁₀ of rates in s⁻¹ over one saddle at one site, by harmonic transition-state theory. Each takes its method's energies, and r²SCAN+rVV10's quantum vibrations of the atoms that the zero-point terms cover, with those under 50 cm⁻¹ raised to that. The spread is that of the methods with dispersion. It isn't the whole error, since tunnelling, other paths, anharmonic motion and the other atoms' entropy are left out. None is given where a barrier is too low for the theory, or from a molecule that the method binds by under 3kT. They haven't been checked against measurements, and aren't rates of growth or etching.", "tables": [{"of": "From the gas over the saddle. It's for a free site and an ideal gas at 1 Torr, and holds while adsorbed molecules mostly desorb again. None is given where they would mostly fill the site.", "rates": [{"celsius": 300, "log10_per_second": {"r²SCAN+rVV10": null, "HSE06-D3(BJ)": null, "rev-vdW-DF2": 4.2, "RPBE": -2.3, "ωB97M-V on a cluster": 3.2}}, {"celsius": 400, "log10_per_second": {"r²SCAN+rVV10": 4.1, "HSE06-D3(BJ)": null, "rev-vdW-DF2": 3.8, "RPBE": -1.8, "ωB97M-V on a cluster": 2.9}}, {"celsius": 500, "log10_per_second": {"r²SCAN+rVV10": 3.8, "HSE06-D3(BJ)": 4.3, "rev-vdW-DF2": 3.5, "RPBE": -1.3, "ωB97M-V on a cluster": 2.8}, "spread_in_decades": 1.5}]}, {"of": "From the path's start over the saddle. The molecule can desorb instead, so this doesn't rank gases by how readily they react.", "rates": [{"celsius": 300, "log10_per_second": {"r²SCAN+rVV10": 11.6, "HSE06-D3(BJ)": 11.0, "rev-vdW-DF2": 11.9, "RPBE": null, "ωB97M-V on a cluster": 9.9}, "spread_in_decades": 2.0}, {"celsius": 400, "log10_per_second": {"r²SCAN+rVV10": 11.7, "HSE06-D3(BJ)": 11.2, "rev-vdW-DF2": 11.9, "RPBE": null, "ωB97M-V on a cluster": 10.3}, "spread_in_decades": 1.6}, {"celsius": 500, "log10_per_second": {"r²SCAN+rVV10": 11.8, "HSE06-D3(BJ)": 11.4, "rev-vdW-DF2": 12.0, "RPBE": null, "ωB97M-V on a cluster": 10.5}, "spread_in_decades": 1.5}]}, {"of": "Backwards from the path's end over the saddle.", "rates": [{"celsius": 300, "log10_per_second": {"r²SCAN+rVV10": -1.6, "HSE06-D3(BJ)": -2.9, "rev-vdW-DF2": 1.5, "RPBE": 2.5, "ωB97M-V on a cluster": -4.2}, "spread_in_decades": 5.7}, {"celsius": 400, "log10_per_second": {"r²SCAN+rVV10": 0.6, "HSE06-D3(BJ)": -0.6, "rev-vdW-DF2": 3.2, "RPBE": 4.0, "ωB97M-V on a cluster": -1.7}, "spread_in_decades": 4.9}, {"celsius": 500, "log10_per_second": {"r²SCAN+rVV10": 2.2, "HSE06-D3(BJ)": 1.2, "rev-vdW-DF2": 4.4, "RPBE": 5.2, "ωB97M-V on a cluster": 0.2}, "spread_in_decades": 4.2}]}]}, "states": {"about": "All of these are r²SCAN+rVV10's, unless a key names another method. An atom's number is its place in the cell, and a bonded neighbour is any atom within about 1.3 times the sum of the covalent radii, which at a saddle can be a mere contact. Energies count from the surface before the step, with any arriving gas far away. An imaginary wavenumber is from DFT's curvature along a direction that the optimiser's model gave, so its size is a lower limit. Stiff vibrations are the harmonic ones above 1300 cm⁻¹, of the atoms around the reacting bonds alone. Bader's charges are left out where their basins were doubtful, and on a slab with covalent bonds between like atoms, where their signs can mislead. Löwdin's are on another scale, and are too positive by the electrons that their orbitals miss, as their mean shows. A slab's gap and edges are those of the whole thin slab at its k-points, surface states and underside included, so they aren't the material's own. Those points omit Γ, so they can overstate even the slab's gap, and serve only to compare states. Where a molecule has no bound empty level, its LUMO is a state of its box. The dipole is the whole cell's, and is positive where its positive end is on top.", "in_order": [{"state": "the surface before the step", "is": "a minimum", "stiff_vibrations_per_cm": [2015, 2043], "bonded_neighbours_Å": {"Ge4": "Ge8 2.43, Ge7 2.43, Ge16 2.43", "Ge8": "Ge4 2.43, Ge5 2.50, Ge20 2.57"}, "loewdin_charges_e": {"Ge4": 0.18, "Ge8": -0.08, "mean of all atoms": 0.03}, "gap_eV": {"r²SCAN+rVV10": 0.98, "HSE06-D3(BJ)": 1.33}, "band_edges_from_the_vacuum_eV": {"r²SCAN+rVV10": {"highest_filled": -5.0, "lowest_empty": -4.02}, "HSE06-D3(BJ)": {"highest_filled": -5.14, "lowest_empty": -3.81}}, "dipole_e_Å": -0.06}, {"state": "the arriving gas", "is": "a molecule of AsCl₃", "lengths_Å": {"As83–Cl84": 2.18}, "bonded_neighbours_Å": {"As83": "Cl84 2.18, Cl85 2.18, Cl86 2.18", "Cl84": "As83 2.18"}, "loewdin_charges_e": {"As83": 0.83, "Cl84": -0.2, "mean of all atoms": 0.06}, "homo_lumo_gap_eV": {"r²SCAN+rVV10": 5.17, "HSE06-D3(BJ)": 5.93}}, {"state": "the path's start", "is": "a minimum", "energy_eV": -0.57, "lengths_Å": {"As83–Ge4": 3.1, "Cl84–Ge8": 2.65, "As83–Cl84": 2.29}, "stiff_vibrations_per_cm": [1975, 2052], "bonded_neighbours_Å": {"Ge4": "Ge8 2.46, Ge7 2.49, Ge16 2.51", "Ge8": "Ge20 2.44, Ge5 2.44, Ge4 2.46, Cl84 2.65", "As83": "Cl85 2.17, Cl86 2.21, Cl84 2.29", "Cl84": "As83 2.29, Ge8 2.65"}, "loewdin_charges_e": {"Ge4": -0.19, "Ge8": 0.23, "As83": 0.83, "Cl84": -0.13, "mean of all atoms": 0.03}, "gap_eV": {"r²SCAN+rVV10": 1.39, "HSE06-D3(BJ)": 1.81}, "dipole_e_Å": -0.12}, {"state": "the saddle", "is": "a saddle", "energy_eV": -0.48, "lengths_Å": {"As83–Ge4": 2.84, "Cl84–Ge8": 2.51, "As83–Cl84": 2.45}, "angles_deg": {"Cl84–As83–Ge4": 95, "As83–Cl84–Ge8": 84}, "imaginary_wavenumber_per_cm": 81, "stiff_vibrations_per_cm": [1983, 2060], "bonded_neighbours_Å": {"Ge4": "Ge7 2.48, Ge8 2.50, Ge16 2.50, As83 2.84", "Ge8": "Ge5 2.44, Ge20 2.45, Ge4 2.50, Cl84 2.51", "As83": "Cl85 2.17, Cl86 2.23, Cl84 2.45, Ge4 2.84", "Cl84": "As83 2.45, Ge8 2.51"}, "loewdin_charges_e": {"Ge4": -0.17, "Ge8": 0.23, "As83": 0.79, "Cl84": -0.17, "mean of all atoms": 0.03}, "gap_eV": {"r²SCAN+rVV10": 1.08, "HSE06-D3(BJ)": 1.49}, "dipole_e_Å": -0.25}, {"state": "the path's end", "is": "a minimum", "energy_eV": -2.14, "lengths_Å": {"As83–Ge4": 2.5, "Cl84–Ge8": 2.22, "As83–Cl84": 3.49}, "stiff_vibrations_per_cm": [2034, 2079], "bonded_neighbours_Å": {"Ge4": "Ge7 2.44, Ge8 2.45, Ge16 2.48, As83 2.50", "Ge8": "Cl84 2.22, Ge20 2.43, Ge5 2.44, Ge4 2.45", "As83": "Cl85 2.19, Cl86 2.20, Ge4 2.50", "Cl84": "Ge8 2.22"}, "loewdin_charges_e": {"Ge4": 0.0, "Ge8": 0.29, "As83": 0.56, "Cl84": -0.28, "mean of all atoms": 0.03}, "gap_eV": {"r²SCAN+rVV10": 1.97, "HSE06-D3(BJ)": 2.36}, "dipole_e_Å": -0.36}]}, "structures": {"about": "Positions in Å of the reacting groups and the atoms that hold them, with the vacuum along +z. The slab is periodic in its plane, so two bonded atoms may be printed a cell apart. The minima and saddles are r²SCAN+rVV10's.", "the path's start": "Ge4 1.93 3.96 15.54; Ge5 6.00 4.24 15.15; Ge7 0.08 5.58 15.18; Ge8 3.85 5.36 14.89; Ge16 2.02 2.86 13.29; Ge20 3.99 7.11 13.20; As83 2.50 5.40 18.22; Cl84 3.98 6.76 17.14; Cl85 3.91 3.93 18.95; Cl86 2.41 6.67 20.03", "the saddle": "Ge4 1.90 3.98 15.50; Ge5 6.01 4.23 15.16; Ge7 0.06 5.60 15.17; Ge8 3.89 5.42 14.98; Ge16 2.02 2.85 13.27; Ge20 3.99 7.10 13.21; As83 2.46 5.26 17.97; Cl84 4.12 6.82 17.06; Cl85 3.92 3.85 18.72; Cl86 1.81 6.07 19.95", "the path's end": "Ge4 1.97 4.26 15.27; Ge5 6.04 4.24 15.18; Ge7 -0.02 5.68 15.18; Ge8 4.01 5.60 15.09; Ge16 2.00 2.78 13.28; Ge20 4.01 7.11 13.18; As83 1.99 4.15 17.77; Cl84 4.05 6.84 16.93; Cl85 3.70 2.88 18.26; Cl86 0.34 2.78 18.23"}, "run_times": ["relaxations with the learned potential PET-MAD and D3(BJ) (82 atoms): 18 s on 8 vCPUs (Intel Xeon).", "search for the step's paths with the learned potential PET-MAD and D3(BJ) (86 atoms): 2,441 s on 16 vCPUs (AMD EPYC).", "r²SCAN+rVV10 relaxation in our DFT code, with the learned potential PET-MAD choosing the steps, 7 runs (82 to 86 atoms): 81 to 385 s each on 16 vCPUs (AMD EPYC, AMD EPYC 9755, Intel Xeon).", "r²SCAN+rVV10 single point in our DFT code, with a search for lower electronic states, 10 runs (82 to 86 atoms): 114 to 432 s each on 16 vCPUs (AMD EPYC, AMD EPYC 9755, Intel Xeon).", "r²SCAN+rVV10 relaxation of a molecule in our DFT code, with the learned potential PET-MAD choosing the steps (4 atoms): 27 s on 8 vCPUs (AMD EPYC).", "r²SCAN+rVV10 single point of a molecule in our DFT code, with a search for lower electronic states (4 atoms): 27 s on 8 vCPUs (AMD EPYC).", "r²SCAN+rVV10 search for saddles and their ends in our DFT code, with the learned potential PET-MAD choosing the steps (86 atoms): 1,244 s on 16 vCPUs (AMD EPYC).", "search for the lowest product with the learned potential PET-MAD and D3(BJ) (86 atoms): 184 s on 16 vCPUs (Intel Xeon).", "rev-vdW-DF2 single point in our DFT code, with a search for lower electronic states, 2 runs (82 to 86 atoms): 86 to 182 s each on 16 vCPUs (AMD EPYC).", "RPBE single point in our DFT code, with a search for lower electronic states, 2 runs (82 to 86 atoms): 78 to 160 s each on 16 vCPUs (AMD EPYC, Intel Xeon).", "HSE06-D3(BJ) single point in our DFT code, with a search for lower electronic states (86 atoms): 747 s on 16 vCPUs (AMD EPYC).", "ωB97M-V single point in our DFT code, with a search for lower electronic states (86 atoms): 6,203 s on 16 vCPUs (Intel Xeon Platinum 8488C).", "rev-vdW-DF2 single point of a molecule in our DFT code, with a search for lower electronic states (4 atoms): 19 s on 8 vCPUs (AMD EPYC).", "RPBE single point of a molecule in our DFT code, with a search for lower electronic states (4 atoms): 6 s on 8 vCPUs (AMD EPYC).", "HSE06-D3(BJ) single point of a molecule in our DFT code, with a search for lower electronic states (4 atoms): 12 s on 8 vCPUs (AMD EPYC).", "HSE06-D3(BJ) single point in our DFT code, with a search for lower electronic states (82 atoms): 23 s on one H200.", "rev-vdW-DF2 single points on 3 structures in our DFT code, with a search for lower electronic states (86 atoms): 285 s on 16 vCPUs (AMD EPYC).", "RPBE single points on 3 structures in our DFT code, with a search for lower electronic states (86 atoms): 365 s on 16 vCPUs (AMD EPYC).", "HSE06-D3(BJ) single points on 3 structures in our DFT code, with a search for lower electronic states (86 atoms): 5,618 s on 16 vCPUs (Intel Xeon).", "r²SCAN+rVV10 force constants by finite differences in our DFT code, 4 runs (82 to 86 atoms): 974 to 3,126 s each on 16 vCPUs (AMD EPYC, Intel Xeon, Intel Xeon 6975P-C).", "r²SCAN+rVV10 force constants by finite differences in our DFT code (4 atoms): 64 s on 8 vCPUs (AMD EPYC).", "single points of a molecule or a capped cluster in HSE06-D3(BJ), ωB97M-V, r²SCAN+rVV10, in a triple-zeta basis, in our DFT code, 5 runs (4 to 22 atoms): 5 to 106 s each on 8 vCPUs (AMD EPYC, Intel Xeon)."]}